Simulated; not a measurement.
{"formula": "Bi2O2S", "space_group": "Pnnm", "property": "electronic permittivity and Born charges", "method": {"name": "HSE06 perturbation theory, with the ions held, on the structure from r²SCAN", "program": "dft", "known_error": "In our tests of HSE06 on 19 crystals without moments, the electronic permittivity was typically 2% from the measured one, and at worst 35% too low."}, "notes": ["The indices and the reflectance, at normal incidence, hold well below the gap and above the vibrations, and the polarisability is by Clausius and Mossotti's relation. A single permittivity is a mean over directions, and the single index and the reflectance follow from the mean electronic permittivity. The principal indices are listed lowest first, and the birefringence is their spread.", "Tensors have x along a and y in the plane of a and b, and a Born tensor is that of the atom at its site's listed position, with a row for each direction of the field.", "The structure's stability wasn't tested in HSE06.", "The values leave out spin–orbit coupling.", "The remaining notes are on the crystal's structure and ground state.", "Without spin–orbit coupling, the gap in r²SCAN of a compound of Pb, Bi or Po can be far wider than the real one, as it is in PbTe and Bi₂Te₃.", "With spin–orbit coupling a gap in r²SCAN is usually too narrow, so it needn't be nearer the real one than the gap without."], "caution": "Some of these results are doubtful; see the notes after them.", "values": {"electronic_permittivity": 8.75, "refractive_index": 2.96, "principal_refractive_indices": [2.837, 2.934, 3.098], "birefringence": 0.262, "reflectance_below_the_gap": 0.245, "electronic_polarisability_Å3_per_formula_unit": 15.5, "electronic_permittivity_tensor": [[8.61, 0, 0], [0, 8.05, 0], [0, 0, 9.6]], "born_charges_e": [{"site": "Bi", "mean": 5.49, "tensor": [[5.29, 0.18, 0], [0.51, 5.25, 0], [0, 0, 5.94]]}, {"site": "O", "mean": -3.68, "tensor": [[-3.58, 0.63, 0], [0.15, -3.66, 0], [0, 0, -3.81]]}, {"site": "S", "mean": -3.62, "tensor": [[-3.43, 0.4, 0], [0.98, -3.18, 0], [0, 0, -4.26]]}]}, "structure": {"cell": {"a": 3.92, "b": 11.965, "c": 3.849}, "sites": [["Bi", "4g", 0.1111, 0.3556, 0], ["O", "4g", 0.4232, 0.7486, 0], ["S", "2a", 0, 0, 0]], "relaxed_in": "r²SCAN", "starting_structure": "a calculated one from the Materials Project"}, "ground_state": {"method": "r²SCAN", "program": "dft", "energy_above_hull_meV_per_atom": 0, "magnetic_order": "none"}, "notes_on_the_results": {"notes": ["Where the gap without exact exchange is narrow or closed, as it is here, HSE06's electronic permittivity can be far off. In our test on PbS, as HSE06 relaxed it, it was 24% too low."]}, "run_times": {"this_property": ["HSE06 single point (10 atoms, 32 k-points): 15 s on 16 vCPUs (AMD EPYC).", "HSE06 DFPT permittivity and Born charges with their ground state (10 atoms, 32 k-points, 128-point k-mesh for the field's response in a reduced basis, 9-point k-mesh for the exact exchange in that response): 8.9 min on 32 vCPUs (AMD EPYC).", "Together these used 4.8 vCPU-hours."]}}